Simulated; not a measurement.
{"material": "Co(0001) on Mo-ended Mo₃Si(001) (A15 structure)", "family": "metal films on ceramics with which they would react", "design": {"metal": "Co(0001)", "substrate": "Mo3Si(001):Mo"}, "interface": "Co(0001) on Mo-ended Mo₃Si(001) (A15 structure)", "metal_structure": "hcp", "model": "A clean film on a clean face, at 0 K. It is strained to a common cell with at least six of its atoms to a layer, and never to a smaller one or a multiple of that, even where the two lattices match, so it usually meets the face at many different sites. The work of adhesion is the work to part them, or twice the metal's surface energy if that is less. The contact angle follows from it by the Young–Dupré equation.", "method": "r²SCAN+rVV10 with PAW at 450 eV, in the DFT code. The learned potential PET-MAD searched for the face's reconstruction and the film's placing, and DFT relaxed the lowest that it found, with the ceramic's lower half held and the film's outer layers rigid. There is no dipole correction. Each material's crystal and surface energy, and an insulator's band edges, were calculated once beforehand, and aren't among this design's timed runs.", "check_against_measurements": {"summary": "This method failed its check. On 45 pairs that would react, changes in the work of adhesion were 1.3 J/m² from those of liquid drops, mostly read at second hand, where 0.45 was allowed and predicting none gives 0.94. Under half of the large changes had the right sign. The drops' works were divided by 0.78, for temperature. A real drop lies on the products of its reaction, while this film lies on the unreacted crystal. The angle was not scored, and the height and any barrier are unchecked.", "properties": {}}, "warnings": ["This face's ending names its highest atoms, or an ionic crystal's highest cation, which needn't make up its whole outer plane.", "The pair was screened for reactions by a potential with no spin, which can miss this metal's."], "work_of_adhesion_J_per_m2": 3.87, "work_to_part_J_per_m2": 3.87, "work_to_part_before_sides_relax_J_per_m2": 5.2, "work_to_part_by_PET_MAD_J_per_m2": 4.3, "given_back_as_sides_relax_J_per_m2": {"film": 1.19, "ceramic": 0.14}, "contact_angle_degrees": 59, "metal_surface_energy_J_per_m2": 2.55, "ceramic_surface_energy_mean_of_both_faces_J_per_m2": 3.13, "first_layer_above_highest_ceramic_atom_angstrom": 1.47, "first_layer_to_nearest_ceramic_atom": {"Co–Mo": {"least_angstrom": 2.24, "mean_angstrom": 2.59, "film_atoms": 18, "film_atoms_near_the_least": 6, "near_means_within_angstrom": 0.35}, "Co–Si": {"least_angstrom": 2.47, "mean_angstrom": 3.22, "film_atoms": 18, "film_atoms_near_the_least": 7, "near_means_within_angstrom": 0.35}}, "in_the_top_angstrom_of_a_cell_of_the_bare_face": "1 Mo and 1 Si", "area_angstrom2": 95.0, "film_principal_strains": [0.0367, -0.0319], "angle_as_laid_between_film_shortest_in_plane_bond_and_face_shortest_repeat_degrees": 0.0, "k_mesh": [5, 2, 1], "crystals": ["Mo₃Si is indexed in Pm-3n, with a = 4.874 Å, as DFT relaxed it. It started from the Crystallography Open Database's entry 1539541, which PET-MAD relaxed first."], "structure_relaxed_by_PET_MAD": {"cell_angstrom": [[4.874, 0.0, 0.0], [0.0, 19.496, 0.0], [0.0, 0.0, 26.815]], "elements": ["Mo", "Mo", "Mo", "Mo", "Mo", "Mo", "Mo", "Mo", "Si", "Si", "Si", "Si", "Mo", "Mo", "Mo", "Mo", "Mo", "Mo", "Mo", "Mo", "Mo", "Mo", "Mo", "Mo", "Si", "Si", "Si", "Si", "Mo", "Mo", "Mo", "Mo", "Mo", "Mo", "Mo", "Mo", "Mo", "Mo", "Mo", "Mo", "Si", "Si", "Si", "Si", "Mo", "Mo", "Mo", "Mo", "Mo", "Mo", "Mo", "Mo", "Mo", "Mo", "Mo", "Mo", "Si", "Si", "Si", "Si", "Mo", "Mo", "Mo", "Mo", "Co", "Co", "Co", "Co", "Co", "Co", "Co", "Co", "Co", "Co", "Co", "Co", "Co", "Co", "Co", "Co", "Co", "Co", "Co", "Co", "Co", "Co", "Co", "Co", "Co", "Co", "Co", "Co", "Co", "Co", "Co", "Co", "Co", "Co", "Co", "Co", "Co", "Co", "Co", "Co", "Co", "Co", "Co", "Co", "Co", "Co", "Co", "Co", "Co", "Co", "Co", "Co", "Co", "Co", "Co", "Co", "Co", "Co", "Co", "Co", "Co", "Co", "Co", "Co", "Co", "Co", "Co", "Co", "Co", "Co", "Co", "Co"], "positions_angstrom": [[1.236, 19.495, 5.65], [1.236, 4.873, 5.65], [1.236, 9.747, 5.65], [1.236, 14.621, 5.65], [3.637, 0.001, 5.65], [3.637, 4.875, 5.65], [3.637, 9.749, 5.65], [3.637, 14.623, 5.65], [2.436, 2.437, 5.5], [2.436, 7.311, 5.5], [2.436, 12.185, 5.5], [2.436, 17.059, 5.5], [4.874, 2.437, 6.526], [4.874, 7.311, 6.526], [4.874, 12.185, 6.526], [4.874, 17.059, 6.526], [2.437, 3.648, 7.917], [2.437, 8.522, 7.917], [2.437, 13.396, 7.917], [2.437, 18.27, 7.917], [2.437, 1.226, 7.917], [2.437, 6.1, 7.917], [2.437, 10.974, 7.917], [2.437, 15.848, 7.917], [4.874, -0.0, 7.918], [4.874, 4.874, 7.918], [4.874, 9.748, 7.918], [4.874, 14.622, 7.918], [0.0, 2.437, 9.074], [0.0, 7.311, 9.074], [0.0, 12.185, 9.074], [0.0, 17.059, 9.074], [1.21, 0.007, 10.408], [1.249, 4.869, 10.311], [1.223, 9.758, 10.336], [1.186, 14.619, 10.325], [3.649, -0.006, 10.408], [3.684, 4.868, 10.317], [3.66, 9.753, 10.338], [3.618, 14.62, 10.324], [2.466, 2.429, 10.39], [2.457, 7.313, 10.317], [2.426, 12.185, 10.368], [2.4, 17.073, 10.387], [4.924, 2.436, 11.526], [4.909, 7.328, 11.515], [4.852, 12.178, 11.613], [4.81, 17.064, 11.528], [2.531, 3.702, 12.788], [2.468, 8.527, 12.704], [2.376, 13.38, 12.793], [2.342, 18.264, 12.914], [2.493, 1.244, 12.911], [2.51, 6.119, 12.728], [2.433, 10.959, 12.81], [2.324, 15.804, 12.774], [4.853, 0.014, 13.099], [4.966, 4.94, 12.73], [4.893, 9.794, 12.842], [4.791, 14.605, 12.738], [0.138, 2.644, 13.903], [0.08, 7.282, 13.953], [-0.073, 12.424, 14.151], [-0.201, 16.891, 13.912], [7.033, 16.478, 15.297], [4.638, 16.299, 15.966], [3.111, 18.541, 15.381], [5.595, 18.515, 15.37], [4.162, 20.514, 15.412], [2.809, 22.552, 15.338], [6.577, 20.55, 15.382], [5.314, 22.806, 15.919], [3.853, 24.644, 14.85], [2.556, 26.786, 15.206], [6.314, 24.626, 14.857], [5.205, 27.278, 16.032], [3.68, 28.838, 14.807], [2.353, 31.602, 15.235], [6.247, 29.065, 14.815], [4.687, 30.536, 15.734], [3.502, 33.936, 14.915], [5.958, 33.854, 14.979], [3.22, 15.447, 17.396], [5.837, 15.331, 17.43], [4.216, 17.846, 17.454], [6.683, 17.674, 17.355], [5.362, 19.869, 17.379], [3.986, 21.971, 17.465], [2.909, 19.842, 17.384], [6.566, 21.91, 17.458], [5.033, 24.372, 17.397], [3.741, 26.335, 17.396], [2.636, 24.12, 17.145], [6.394, 26.187, 17.42], [4.69, 28.779, 17.456], [3.361, 30.727, 17.451], [2.286, 28.482, 17.118], [5.994, 30.705, 17.436], [4.601, 32.809, 16.963], [2.169, 32.835, 17.297], [6.837, 16.261, 19.311], [4.4, 16.261, 19.311], [3.046, 18.428, 19.311], [5.483, 18.428, 19.311], [4.129, 20.594, 19.311], [2.775, 22.76, 19.311], [6.566, 20.594, 19.311], [5.212, 22.76, 19.311], [3.858, 24.926, 19.311], [2.504, 27.093, 19.311], [6.295, 24.926, 19.311], [4.941, 27.093, 19.311], [3.587, 29.259, 19.311], [2.234, 31.425, 19.311], [6.024, 29.259, 19.311], [4.67, 31.425, 19.311], [3.317, 33.591, 19.311], [5.754, 33.591, 19.311], [3.226, 15.539, 21.315], [5.663, 15.539, 21.315], [4.31, 17.705, 21.315], [6.747, 17.705, 21.315], [5.393, 19.872, 21.315], [4.039, 22.038, 21.315], [2.956, 19.872, 21.315], [6.476, 22.038, 21.315], [5.122, 24.204, 21.315], [3.768, 26.37, 21.315], [2.685, 24.204, 21.315], [6.205, 26.37, 21.315], [4.851, 28.537, 21.315], [3.497, 30.703, 21.315], [2.414, 28.537, 21.315], [5.934, 30.703, 21.315], [4.58, 32.869, 21.315], [2.143, 32.869, 21.315]]}, "structure_relaxed_by_DFT": {"cell_angstrom": [[4.874, 0.0, 0.0], [0.0, 19.496, 0.0], [0.0, 0.0, 26.815]], "elements": ["Mo", "Mo", "Mo", "Mo", "Mo", "Mo", "Mo", "Mo", "Si", "Si", "Si", "Si", "Mo", "Mo", "Mo", "Mo", "Mo", "Mo", "Mo", "Mo", "Mo", "Mo", "Mo", "Mo", "Si", "Si", "Si", "Si", "Mo", "Mo", "Mo", "Mo", "Mo", "Mo", "Mo", "Mo", "Mo", "Mo", "Mo", "Mo", "Si", "Si", "Si", "Si", "Mo", "Mo", "Mo", "Mo", "Mo", "Mo", "Mo", "Mo", "Mo", "Mo", "Mo", "Mo", "Si", "Si", "Si", "Si", "Mo", "Mo", "Mo", "Mo", "Co", "Co", "Co", "Co", "Co", "Co", "Co", "Co", "Co", "Co", "Co", "Co", "Co", "Co", "Co", "Co", "Co", "Co", "Co", "Co", "Co", "Co", "Co", "Co", "Co", "Co", "Co", "Co", "Co", "Co", "Co", "Co", "Co", "Co", "Co", "Co", "Co", "Co", "Co", "Co", "Co", "Co", "Co", "Co", "Co", "Co", "Co", "Co", "Co", "Co", "Co", "Co", "Co", "Co", "Co", "Co", "Co", "Co", "Co", "Co", "Co", "Co", "Co", "Co", "Co", "Co", "Co", "Co", "Co", "Co", "Co", "Co"], "positions_angstrom": [[1.236, 19.495, 5.65], [1.236, 4.873, 5.65], [1.236, 9.747, 5.65], [1.236, 14.621, 5.65], [3.637, 0.001, 5.65], [3.637, 4.875, 5.65], [3.637, 9.749, 5.65], [3.637, 14.623, 5.65], [2.436, 2.437, 5.5], [2.436, 7.311, 5.5], [2.436, 12.185, 5.5], [2.436, 17.059, 5.5], [4.874, 2.437, 6.526], [4.874, 7.311, 6.526], [4.874, 12.185, 6.526], [4.874, 17.059, 6.526], [2.437, 3.648, 7.917], [2.437, 8.522, 7.917], [2.437, 13.396, 7.917], [2.437, 18.27, 7.917], [2.437, 1.226, 7.917], [2.437, 6.1, 7.917], [2.437, 10.974, 7.917], [2.437, 15.848, 7.917], [4.874, -0.0, 7.918], [4.874, 4.874, 7.918], [4.874, 9.748, 7.918], [4.874, 14.622, 7.918], [0.0, 2.437, 9.074], [0.0, 7.311, 9.074], [0.0, 12.185, 9.074], [0.0, 17.059, 9.074], [1.216, 0.007, 10.421], [1.244, 4.869, 10.346], [1.221, 9.756, 10.334], [1.197, 14.62, 10.355], [3.661, 0.001, 10.421], [3.684, 4.869, 10.344], [3.658, 9.756, 10.336], [3.633, 14.621, 10.358], [2.463, 2.422, 10.382], [2.452, 7.307, 10.304], [2.428, 12.19, 10.343], [2.417, 17.072, 10.367], [4.923, 2.436, 11.531], [4.903, 7.325, 11.483], [4.856, 12.178, 11.551], [4.835, 17.066, 11.525], [2.521, 3.702, 12.778], [2.456, 8.527, 12.693], [2.401, 13.369, 12.8], [2.377, 18.248, 12.876], [2.505, 1.255, 12.944], [2.495, 6.134, 12.735], [2.426, 10.956, 12.772], [2.374, 15.81, 12.778], [4.877, 0.008, 13.085], [4.943, 4.955, 12.811], [4.875, 9.78, 12.783], [4.826, 14.566, 12.807], [0.134, 2.636, 13.89], [0.045, 7.374, 13.826], [-0.037, 12.224, 13.969], [-0.115, 16.89, 13.882], [7.112, 16.432, 15.433], [4.679, 16.316, 16.071], [3.223, 18.528, 15.416], [5.662, 18.545, 15.562], [4.053, 20.62, 15.634], [2.74, 22.664, 15.409], [6.491, 20.65, 15.528], [5.214, 22.872, 16.042], [3.818, 24.783, 15.106], [2.544, 26.902, 15.338], [6.251, 24.774, 15.059], [5.05, 27.171, 16.043], [3.605, 29.062, 14.902], [2.428, 31.458, 15.384], [6.146, 29.106, 14.891], [4.813, 30.643, 15.96], [3.5, 33.884, 15.058], [5.979, 33.865, 15.065], [3.192, 15.402, 17.578], [5.722, 15.287, 17.682], [4.095, 17.753, 17.666], [6.559, 17.573, 17.533], [5.198, 19.839, 17.585], [3.842, 21.97, 17.638], [2.728, 19.778, 17.538], [6.371, 21.924, 17.692], [4.907, 24.318, 17.674], [3.64, 26.301, 17.561], [2.49, 24.12, 17.315], [6.207, 26.252, 17.666], [4.645, 28.666, 17.64], [3.365, 30.716, 17.676], [2.235, 28.511, 17.213], [5.95, 30.696, 17.767], [4.49, 32.792, 17.069], [2.068, 32.816, 17.31], [6.796, 16.256, 19.617], [4.359, 16.256, 19.617], [3.005, 18.423, 19.617], [5.442, 18.423, 19.617], [4.088, 20.589, 19.617], [2.734, 22.755, 19.617], [6.525, 20.589, 19.617], [5.171, 22.755, 19.617], [3.817, 24.921, 19.617], [2.463, 27.088, 19.617], [6.254, 24.921, 19.617], [4.9, 27.088, 19.617], [3.546, 29.254, 19.617], [2.192, 31.42, 19.617], [5.984, 29.254, 19.617], [4.63, 31.42, 19.617], [3.276, 33.586, 19.617], [5.713, 33.586, 19.617], [3.185, 15.534, 21.621], [5.622, 15.534, 21.621], [4.268, 17.7, 21.621], [6.706, 17.7, 21.621], [5.352, 19.867, 21.621], [3.998, 22.033, 21.621], [2.915, 19.867, 21.621], [6.435, 22.033, 21.621], [5.081, 24.199, 21.621], [3.727, 26.366, 21.621], [2.644, 24.199, 21.621], [6.164, 26.366, 21.621], [4.81, 28.532, 21.621], [3.456, 30.698, 21.621], [2.373, 28.532, 21.621], [5.893, 30.698, 21.621], [4.539, 32.864, 21.621], [2.102, 32.864, 21.621]]}, "notes_on_the_results": {"warnings": ["By PET-MAD's energies of known phases, these two would react, by 0.23 eV an atom. This is their contact before any new phase has grown."]}, "run_times": ["search of a film's placings with PET-MAD (136 atoms): 140 s on 16 vCPUs (AMD EPYC).", "r²SCAN+rVV10 relaxation of a slab (136 atoms): 2,165 s on 60 vCPUs (Intel Xeon).", "r²SCAN+rVV10 relaxation of a slab, 5 runs (64 to 72 atoms): 63 to 4,068 s each on 16 vCPUs (AMD EPYC, Intel Xeon)."]}